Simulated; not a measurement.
{"material": "amorphous SiO₂/largely crystalline HfO₂ with an oxide layer of 75% P and 25% Zr", "family": "dipole layers between amorphous silica and largely crystalline hafnia", "design": {"dopant": "Zr", "codopant": "P", "share": 75}, "added_cations_1e14_per_cm2": {"P": 5.44, "Zr": 1.81}, "method": "Learned potentials made this structure. NEP89 quenched the two films, and PET-MAD relaxed them, and then, with every mass set to 25 u, melted the middle of the stack at 5000 K, held it at 3200 K for 4.5 ps, cooled it to 1400 K in 9 ps and then to 100 K, and relaxed it. r²SCAN at 500 eV (PAW, Γ point, dipole correction) then relaxed it for up to 12 steps, towards 0.12 eV/Å. Atoms tagged 0 stayed where the potentials put them, and those tagged 2 moved as one body. The undoped stacks' and crystalline oxides' values were calculated beforehand in the DFT code, with the same PAW files. A threshold shift is the vacuum step of a blank, which is the same stack with a layer of HfO₂, less this stack's. In trials with P alone, no chain of bonds joined the silica to the hafnia in 3 of 16 cells. The shift of such a cell is that of two separate faces with the oxide between them, and not of a bonded gate stack.", "check_against_measurements": "This method missed its check: for six elements, differences between mean shifts were 0.32 V off, where 0.25 was allowed and predicting no change gives 0.44. That supports a large change's direction, and not its size. The other quantities are unchecked. No measured shift was compared for P. No measured shift was compared for Zr.", "limits": "There is no silicon channel, gate metal or fixed charge, and the layer was put at the interface by hand. The potentials have no explicit long-range electrostatics. PET-MAD's energies favour large dipoles more than r²SCAN's do, so it probably exaggerates differences between layers. The slab's free faces can set its gap. The melt's height is fixed by an assumed volume for each oxide, which the added thickness mostly repeats.", "note": "This is one small glass. Its step scatters from glass to glass by 0.6 to 1.2 V, depending on the layer, so only the mean of many is a prediction. A state's shares are as the DFT code divides it among the atoms, and another division would give other shares.", "zero_of_the_shifts": "The blank only adds HfO₂ to HfO₂, which should shift nothing, yet its vacuum step lies 0.26 ± 0.05 V from that of the stack with no layer, for an unknown cause. So the zero of these shifts is unsure by about that much, and those from the blank were mostly more negative than the measured ones.", "threshold_shift_of_all_cells_V": {"mean": -0.471, "standard_error": 0.108, "cells": 128, "mean_from_the_stack_with_no_layer": -0.206}, "r2SCAN": {"vacuum_step_hafnia_less_silica_eV": -0.529, "slab_gap_eV": 4.1, "highest_filled_state_shares": {"O": 0.94, "Si": 0.0, "Hf": 0.06, "P": 0.0, "Zr": 0.0}, "lowest_empty_state_shares": {"O": 0.28, "Si": 0.01, "Hf": 0.0, "P": 0.02, "Zr": 0.68}, "threshold_shift_V": -0.964, "largest_force_left_eV_per_angstrom": 1.793, "dopants": {"P": {"effective_coordination_number": 3.96, "oxygen_bond_angstrom": 1.535, "share_of_its_oxygens_on_Si": 0.17, "share_of_its_oxygens_on_Hf": 0.43}, "Zr": {"effective_coordination_number": 4.79, "oxygen_bond_angstrom": 2.038, "share_of_its_oxygens_on_Si": 0.18, "share_of_its_oxygens_on_Hf": 0.18}}, "Si_O_Si_bridges": 45, "oxygens_on_one_Si": 6, "O_O_bonds": 0}, "HSE06_on_that_structure": {"vacuum_step_hafnia_less_silica_eV": -0.609, "slab_gap_eV": 5.249}, "structure_from_the_learned_potentials": {"cell_angstrom": [10.5, 10.5, 30.0], "elements": "O Si Si O O Si Si O O Si O O Si O O O O O Si O O O O O O O O O Si O O Si O O O Si Si O O O Si O O O Si O O Si O O Si Si Si O Si O O O O Si O O Si Si Si O Si Si O O O O Hf Hf O Hf Hf O O O Hf Hf O O O O O O O O O O Hf O O O Hf Hf Hf O O O O O O Hf O Hf O O O O O O O O O Hf Hf Hf O O O Hf O O O Hf O O Hf Hf Hf O O Hf O O Hf O O Hf O Hf O O P O O O O O Zr O O O P O Zr O P O P O O P O O O O P", "tags": "100010111110100100110000101010101110111100001000010111000110101000100110121112112212122212122221121221112221121211222221211111121211212222111122111111111111111111111111111", "positions_angstrom": [[10.458, 0.107, 9.879], [2.773, 7.508, 6.042], [5.548, 6.995, 6.846], [3.584, 1.217, 7.787], [2.658, 2.171, 10.14], [3.217, 6.475, 8.553], [9.705, 5.746, 10.547], [5.09, 4.718, 13.202], [3.526, 10.214, 9.992], [3.161, 9.811, 11.531], [7.591, 2.662, 9.152], [2.497, 7.604, 7.642], [2.676, 2.149, 11.77], [8.548, 8.969, 5.884], [0.393, 4.509, 6.621], [8.953, 9.452, 11.742], [6.854, 7.806, 7.358], [10.115, 5.268, 8.984], [3.729, 1.218, 9.366], [2.187, 8.546, 11.744], [9.142, 8.653, 8.455], [6.147, 5.694, 6.085], [2.276, 0.732, 5.655], [8.913, 0.657, 7.422], [4.158, 2.624, 12.237], [10.33, 0.14, 5.277], [1.365, 2.899, 12.331], [8.212, 4.478, 7.328], [0.041, 2.207, 13.019], [4.796, 1.503, 5.505], [8.903, 4.644, 11.462], [2.027, 4.667, 6.575], [2.924, 6.684, 10.106], [9.625, 1.458, 11.876], [5.196, 1.81, 9.692], [0.05, 9.358, 8.875], [6.033, 3.16, 9.317], [2.534, 0.596, 12.261], [9.769, 9.434, 14.763], [0.602, 6.222, 11.267], [6.69, 4.342, 6.785], [7.545, 0.778, 5.161], [4.416, 7.71, 5.89], [2.776, 3.269, 6.165], [9.204, 0.276, 10.885], [5.593, 3.934, 7.928], [2.401, 5.958, 5.607], [9.656, 5.201, 7.436], [9.346, 6.672, 6.826], [9.492, 3.301, 13.574], [8.824, 0.057, 5.889], [5.447, 3.605, 12.103], [8.286, 8.014, 11.9], [0.805, 8.17, 9.625], [1.202, 10.078, 5.982], [2.55, 5.073, 8.063], [4.798, 6.534, 8.207], [8.668, 7.019, 10.682], [5.671, 4.141, 10.571], [6.364, 1.635, 5.918], [6.957, 3.052, 12.466], [6.475, 1.238, 7.5], [8.262, 3.977, 12.81], [3.366, 1.736, 6.272], [7.773, 1.135, 8.484], [0.888, 9.844, 7.573], [1.62, 7.385, 10.753], [8.456, 7.984, 7.15], [6.737, 3.186, 5.673], [2.689, 5.349, 14.914], [7.911, 0.329, 9.881], [1.851, 8.677, 5.389], [4.631, 3.358, 20.71], [4.646, 2.113, 24.413], [6.8, 1.113, 17.607], [8.287, 3.248, 20.615], [1.292, 8.502, 20.787], [2.895, 0.965, 24.837], [6.387, 4.368, 21.166], [2.458, 2.746, 19.05], [2.893, 10.03, 23.31], [6.398, 10.029, 23.308], [7.396, 3.902, 18.904], [4.646, 3.366, 22.831], [2.931, 9.723, 21.231], [6.398, 8.656, 24.778], [9.896, 8.655, 24.789], [8.157, 8.618, 22.827], [4.835, 7.004, 19.224], [2.894, 6.217, 24.838], [4.792, 9.62, 19.092], [4.646, 0.641, 23.022], [9.893, 4.775, 23.314], [8.145, 5.894, 23.018], [6.397, 0.964, 24.836], [2.183, 7.867, 18.755], [6.397, 0.144, 19.344], [4.645, 7.364, 24.41], [3.053, 5.953, 19.343], [1.138, 8.618, 22.827], [8.148, 3.368, 22.829], [8.129, 6.647, 18.852], [8.147, 9.49, 19.196], [6.497, 3.394, 15.746], [1.145, 0.645, 23.021], [2.892, 4.777, 23.316], [4.644, 5.891, 23.023], [1.001, 3.763, 20.458], [6.295, 9.759, 21.226], [6.397, 3.406, 24.784], [10.156, 2.407, 19.815], [8.148, 0.644, 23.018], [9.694, 0.659, 17.369], [9.952, 9.885, 21.159], [1.145, 3.366, 22.834], [2.892, 8.657, 24.778], [6.396, 6.216, 24.837], [8.148, 2.111, 24.412], [6.396, 4.778, 23.313], [8.4, 8.181, 20.719], [4.647, 8.616, 22.827], [8.199, 4.959, 16.481], [4.738, 4.528, 19.093], [6.043, 2.814, 17.71], [6.634, 7.15, 21.005], [9.783, 4.518, 21.204], [1.14, 5.221, 19.21], [8.147, 7.364, 24.409], [2.012, 3.648, 16.664], [9.891, 3.404, 24.788], [9.449, 6.33, 17.331], [9.605, 0.465, 19.356], [1.142, 7.365, 24.411], [2.913, 4.43, 21.09], [9.892, 6.212, 24.839], [9.896, 10.026, 23.312], [9.896, 0.96, 24.839], [1.143, 5.892, 23.023], [4.607, 8.507, 20.699], [7.944, 1.359, 20.284], [5.444, 8.11, 14.217], [6.432, 5.841, 19.544], [2.896, 3.406, 24.789], [1.145, 2.111, 24.416], [7.675, 4.965, 14.013], [0.948, 9.844, 19.061], [5.302, 8.224, 12.706], [1.892, 1.286, 17.027], [4.626, 9.54, 12.254], [4.412, 7.036, 12.364], [8.988, 7.304, 15.71], [8.766, 7.518, 13.343], [4.46, 6.151, 14.281], [5.365, 1.931, 19.661], [5.968, 5.807, 15.62], [3.074, 5.87, 17.246], [2.091, 5.186, 16.321], [4.116, 2.451, 17.179], [0.358, 0.269, 15.901], [2.878, 7.147, 20.98], [9.793, 7.909, 14.517], [6.645, 8.175, 11.929], [7.1, 4.768, 15.456], [10.149, 7.342, 20.737], [10.38, 8.019, 17.85], [1.212, 8.741, 17.965], [0.652, 5.612, 16.449], [0.627, 7.363, 14.237], [0.514, 1.381, 14.287], [1.649, 9.252, 16.622], [2.643, 2.463, 17.544]]}, "structure_after_r2SCAN": {"cell_angstrom": [10.5, 10.5, 30.0], "elements": "O Si Si O O Si Si O O Si O O Si O O O O O Si O O O O O O O O O Si O O Si O O O Si Si O O O Si O O O Si O O Si O O Si Si Si O Si O O O O Si O O Si Si Si O Si Si O O O O Hf Hf O Hf Hf O O O Hf Hf O O O O O O O O O O Hf O O O Hf Hf Hf O O O O O O Hf O Hf O O O O O O O O O Hf Hf Hf O O O Hf O O O Hf O O Hf Hf Hf O O Hf O O Hf O O Hf O Hf O O P O O O O O Zr O O O P O Zr O P O P O O P O O O O P", "tags": "100010111110100100110000101010101110111100001000010111000110101000100110121112112212122212122221121221112221121211222221211111121211212222111122111111111111111111111111111", "positions_angstrom": [[10.39, 0.033, 9.942], [2.773, 7.508, 6.042], [5.548, 6.995, 6.846], [3.584, 1.217, 7.787], [2.717, 2.044, 10.186], [3.217, 6.475, 8.553], [9.77, 5.718, 10.545], [5.313, 4.635, 13.23], [3.682, 10.146, 9.996], [3.354, 9.706, 11.541], [7.63, 2.669, 9.117], [2.497, 7.604, 7.642], [2.811, 2.052, 11.814], [8.548, 8.969, 5.884], [0.393, 4.509, 6.621], [8.665, 9.401, 11.749], [6.854, 7.806, 7.358], [10.115, 5.268, 8.984], [3.797, 1.162, 9.364], [2.242, 8.546, 11.735], [9.142, 8.653, 8.455], [6.147, 5.694, 6.085], [2.276, 0.732, 5.655], [8.913, 0.657, 7.422], [4.281, 2.594, 12.218], [10.33, 0.14, 5.277], [1.437, 2.722, 12.312], [8.212, 4.478, 7.328], [0.135, 2.061, 13.055], [4.796, 1.503, 5.505], [9.062, 4.56, 11.436], [2.027, 4.667, 6.575], [2.964, 6.698, 10.101], [9.66, 1.283, 11.991], [5.248, 1.798, 9.664], [0.05, 9.358, 8.875], [6.07, 3.159, 9.308], [2.822, 0.498, 12.345], [10.644, 9.098, 14.276], [0.654, 6.234, 11.259], [6.69, 4.342, 6.785], [7.545, 0.778, 5.161], [4.416, 7.71, 5.89], [2.776, 3.269, 6.165], [9.117, 0.201, 10.932], [5.593, 3.934, 7.928], [2.401, 5.958, 5.607], [9.656, 5.201, 7.436], [9.346, 6.672, 6.826], [9.612, 3.194, 13.572], [8.824, 0.057, 5.889], [5.59, 3.554, 12.107], [8.317, 7.851, 11.934], [0.84, 8.176, 9.608], [1.202, 10.078, 5.982], [2.55, 5.073, 8.063], [4.798, 6.534, 8.207], [8.69, 6.946, 10.644], [5.761, 4.122, 10.574], [6.364, 1.635, 5.918], [7.115, 2.999, 12.419], [6.475, 1.238, 7.5], [8.419, 3.914, 12.782], [3.366, 1.736, 6.272], [7.773, 1.135, 8.484], [0.888, 9.844, 7.573], [1.659, 7.398, 10.74], [8.456, 7.984, 7.15], [6.737, 3.186, 5.673], [2.745, 4.534, 14.44], [7.87, 0.336, 9.88], [1.851, 8.677, 5.389], [5.817, 2.716, 20.33], [5.846, 1.387, 23.994], [7.746, 0.49, 17.105], [9.464, 2.6, 20.186], [2.472, 7.823, 20.343], [4.095, 0.239, 24.418], [7.565, 3.729, 20.728], [3.42, 1.908, 18.641], [4.093, 9.304, 22.891], [7.598, 9.303, 22.889], [8.529, 3.222, 18.476], [5.846, 2.64, 22.412], [4.123, 8.998, 20.805], [7.598, 7.93, 24.359], [11.096, 7.929, 24.37], [9.357, 7.892, 22.407], [6.027, 6.343, 18.662], [4.094, 5.491, 24.419], [5.967, 8.924, 18.667], [5.846, -0.085, 22.603], [11.093, 4.049, 22.895], [9.345, 5.168, 22.599], [7.597, 0.238, 24.417], [3.364, 7.283, 18.202], [7.54, -0.501, 18.868], [5.845, 6.638, 23.991], [4.197, 5.372, 18.732], [2.338, 7.892, 22.407], [9.348, 2.642, 22.41], [9.376, 6.053, 18.63], [9.309, 8.839, 18.769], [7.082, 3.207, 15.503], [2.345, -0.081, 22.602], [4.092, 4.051, 22.897], [5.844, 5.165, 22.604], [2.203, 3.066, 20.076], [7.502, 9.071, 20.779], [7.597, 2.68, 24.365], [11.288, 1.724, 19.47], [9.348, -0.082, 22.599], [10.764, 0.015, 17.029], [11.144, 9.233, 20.747], [2.345, 2.64, 22.415], [4.092, 7.931, 24.359], [7.596, 5.49, 24.418], [9.348, 1.385, 23.992], [7.596, 4.052, 22.894], [9.531, 7.509, 20.303], [5.847, 7.89, 22.407], [8.273, 5.093, 16.465], [5.841, 3.86, 18.645], [7.034, 2.204, 17.368], [7.714, 6.468, 20.548], [10.97, 3.851, 20.78], [2.421, 4.497, 18.82], [9.347, 6.638, 23.99], [2.799, 2.932, 16.41], [11.091, 2.678, 24.369], [10.11, 6.052, 16.784], [10.743, -0.19, 19.036], [2.342, 6.639, 23.992], [4.094, 3.655, 20.732], [11.092, 5.486, 24.419], [11.096, 9.3, 22.892], [11.096, 0.234, 24.42], [2.343, 5.166, 22.603], [5.832, 7.795, 20.252], [9.048, 0.719, 19.841], [5.338, 7.859, 14.342], [7.594, 5.178, 19.046], [4.096, 2.68, 24.37], [2.345, 1.385, 23.997], [7.9, 4.998, 13.938], [2.046, 9.162, 18.586], [5.291, 7.915, 12.829], [3.005, 0.596, 16.469], [4.798, 9.26, 12.21], [4.309, 6.816, 12.47], [9.23, 7.471, 15.618], [9.254, 7.338, 13.138], [4.422, 5.851, 14.411], [6.428, 1.254, 19.241], [6.052, 5.515, 15.57], [3.553, 5.331, 16.501], [2.452, 4.381, 15.939], [5.063, 1.948, 16.759], [1.307, -0.179, 15.498], [4.056, 6.43, 20.409], [10.178, 7.637, 14.4], [6.713, 7.701, 12.207], [7.306, 4.69, 15.348], [11.324, 6.72, 20.37], [11.53, 7.277, 17.381], [2.305, 8.108, 17.454], [0.988, 4.561, 16.355], [0.794, 6.606, 14.512], [0.695, 1.265, 14.309], [2.622, 8.616, 16.082], [3.628, 1.779, 17.135]]}, "run_times": ["melt and quench of 2 cells with the learned potential PET-MAD, 64 runs (171 atoms): 2,041 to 5,690 s each on 4 vCPUs (AMD EPYC, Intel Xeon).", "r²SCAN relaxation, 128 runs (171 atoms): 149 to 889 s each on 16 vCPUs (AMD EPYC, Intel Xeon).", "HSE06 single point, 4 runs (171 atoms): 454 to 640 s each on 16 vCPUs (AMD EPYC, Intel Xeon)."]}